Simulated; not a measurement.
{"subject": "Diffusion of one Mo adatom on two layers of pseudomorphic Pd on Cu(100)", "series": ["Adatoms on two layers of pseudomorphic Pd on Cu(100), in which the adatom changes", "Mo adatoms on Cu(100), with a pseudomorphic cap beneath them, in which the cap changes"], "substrate": "The cell has Cu₆₄Pd₃₂ and one adatom, in 10.07 × 10.07 Å at 90°, and is 24.4 Å high. It was cut from the fcc crystal (a = 3.561 Å in r²SCAN+rVV10), with close-packed rows along x, and its lowest 32 atoms are held. The added element's arrangement is a chosen model, begun on the sites that continue the metal's own stacking, and wasn't compared with others, such as mixed, clustered or misfitted ones. The clean slab was relaxed in each semilocal method, also from one random shake, which found nothing lower by over 0.02 eV. The lowest site's slab was also relaxed without its adatom. It ended under that clean slab, by 1.98 eV in r²SCAN+rVV10 (with atoms moved by up to 1.3 Å), 1.91 eV in PBEsol (with atoms moved by up to 1.3 Å) and 1.30 eV in RPBE (with atoms moved by up to 1.3 Å). So there adsorption energies count from that reconstructed layer, which this cell's size may select, and whose arrangement the site may or may not share. The clean surface's other values, the changes from it and the names of places are of the first structure. No other reconstruction was tried, whatever the real face does.", "method": {"r²SCAN+rVV10": "Plane-wave PAW in the DFT code, with a cutoff of 450 eV (the middle of a smooth one), 3 × 3 k-points centred on Γ, Gaussian smearing of 0.15 eV extrapolated to zero, and a dipole correction. Spin is collinear, with a free moment. Each site and saddle is converged to 0.03 eV/Å on DFT's own forces, and each saddle's DFT curvature along its path is negative or nearly zero, unless a doubt says otherwise. Forces had an SCF tolerance of 1e-6 eV an atom, which is looser than the default. Each energy had the default, and the program's search for lower electronic states.", "PBEsol": "Converged in the same way at its own lattice constant (+0.1%), with a cutoff of 420 eV. Its points began at r²SCAN+rVV10's, and it had no search of its own for other sites or paths.", "RPBE": "Converged in the same way at its own lattice constant (+3.2%), with a cutoff of 420 eV. Its points began at r²SCAN+rVV10's, and it had no search of its own for other sites or paths.", "search": "The learned potential PET-MAD-S v1.6.0 and then PET-OMat-S v1.0.0, corrected to this case's 225 r²SCAN+rVV10 points, proposed the structures. From 5 unlike places it found 14 sites and traced 72 paths between sites, and 6 exchanges with one surface atom, of which DFT followed the lowest if it came within about 0.6 eV of the hops. Every energy here is DFT's, but which sites a saddle joins, and the stability of each point in other directions, rest on that corrected potential.", "left_out": "The energies have no zero-point or thermal part, and no spin–orbit coupling. The cell is neutral, and the surface has no defects but those named."}, "known_errors": ["No measurement on a strained, capped, alloyed or partly covered metal was compared. Against 87 measured barriers on flat faces, mostly of metals, r²SCAN+rVV10's median error is 26% (0.08 eV), more often too high than too low, which misses our mark of 20%. Between cases that share an adatom or a substrate and differ by over 0.1 eV, it has the right order in 169 of 186 pairs, with a mean error of 47% of the mean difference. The measurements have errors too, and those of different laboratories sometimes differ severalfold. On the 67 that all three have, the median errors are 25% in r²SCAN+rVV10, 26% in PBEsol and 19% in RPBE.", "Against 26 measured adsorption energies of metal atoms, nearly all on metals, r²SCAN+rVV10's median error is 26% (0.53 eV; always guessing the measured median gives 15%), and it binds too strongly in 21. That misses our mark of 10%.", "A harder search from other starts, begun on another potential, was made for 24 random cases of this sort. It changed none of 31 barriers by over 0.03 eV, and 2 more had a value in only one of the searches. Rearranged structures are only met by chance, and it met one over 0.1 eV below the usual search's lowest in 1 of those cases. In one its lowest site was 1.6 eV (20%) higher.", "In 15 random cases on flat metals, two more layers with a finer k-mesh and more vacuum changed barriers by a mean of 0.01 eV (2% of their mean size) and at most 0.03 eV, and adsorption energies by a mean of 0.04 eV (1% or less of their mean size) and at most 0.14 eV. In 1 case the larger cell gave no barrier. In one more the two cells' lowest sites were unlike structures, 2.8 eV apart.", "In 11 random cases on flat metals, a wider cell changed barriers by a mean of 0.01 eV (3% of their mean size) and at most 0.07 eV, and adsorption energies by a mean of 0.04 eV (1% of their mean size) and at most 0.11 eV. In one more the two cells' lowest sites were unlike structures, 1.1 eV apart."], "meanings": "An adsorption energy is from the clean slab and the free atom, and is negative where the atom binds. A barrier for hopping is the highest saddle on the lowest route that was found from the adatom's lowest site to a copy of it, less that site's energy. A structure counts as rearranged, and not as a site, if an atom of the slab has left its place, or if the adatom lies over 2 Å below where it would touch the slab from above (by covalent radii). In an exchange the adatom takes a surface atom's place, and that atom becomes the adatom. Its barrier also counts from the lowest site.", "doubts": ["Some of these results are doubtful; see the notes after them."], "energies_eV": {"barrier for exchange with a surface atom": {"r²SCAN+rVV10": 0.205, "PBEsol": 0.259, "RPBE": 0.215}, "adsorption energy": {"r²SCAN+rVV10": -3.9, "PBEsol": -4.95, "RPBE": -3.665}, "energy after an exchange, from the adatom's lowest site": {"r²SCAN+rVV10": -1.9}}, "not_found": ["r²SCAN+rVV10 has no barrier for hopping in the easiest direction, as it didn't converge on a saddle at the top of the path."], "agreement_between_methods": ["The adsorption energy spans 1.285 eV among these 3 methods, or 31% of their mean size.", "They agree on the sign of each energy that more than one of them gives."], "routes_in_r²SCAN+rVV10": {"barrier for exchange with a surface atom": "On the corrected potential the Pd atom that is pushed out ends 1.9 Å from where the adatom was."}, "sites_and_saddles_in_r²SCAN+rVV10": {"lowest site": {"nearest_neighbours_A": "4 Pd at 2.45", "height_over_the_clean_slab's_outermost_atom_A": 1.57, "most_displaced_atom_of_the_slab": "Pd, by 1.30 Å, with its neighbours 1 Pd at 2.51, 1 Pd at 2.52, 2 Cu at 2.61, 2 Pd at 2.73, 2 Pd at 2.74, 2 Pd at 2.81, 2 Pd at 2.83 Å", "adatom's_Bader_charge_e": 0.87, "adatom's_Hirshfeld_moment_muB": 2.04, "cell's_moment_muB": 2.18, "change_in_the_work_function_eV": -0.68, "atoms_around_the_adatom_A": "Mo 0.00 0.00 0.00; Pd 1.30 1.37 -1.56; Pd -1.29 1.37 -1.57; Pd 1.30 -1.37 -1.56; Pd -1.29 -1.37 -1.57; Pd 0.00 0.00 -3.70; Pd 0.00 -3.73 -1.24; Pd 0.00 3.73 -1.24"}, "saddle of the exchange": {"energy_over_the_lowest_site_eV": 0.205, "nearest_neighbours_A": "2 Pd at 2.42, 1 Pd at 2.44, 1 Pd at 2.45", "height_over_the_clean_slab's_outermost_atom_A": 1.55, "most_displaced_atom_of_the_slab": "Pd, by 1.66 Å, with its neighbours 1 Pd at 2.52, 1 Pd at 2.55, 1 Pd at 2.68, 1 Pd at 2.71, 1 Pd at 2.73, 1 Pd at 2.77, 1 Pd at 2.87 Å", "adatom's_Bader_charge_e": 0.88, "adatom's_Hirshfeld_moment_muB": 1.91, "cell's_moment_muB": 2.0, "change_in_the_work_function_eV": -0.62, "adatom's_rough_share_of_the_motion_along_the_path": 0.01, "atoms_around_the_adatom_A": "Mo 0.00 0.00 0.00; Pd -1.07 1.52 -1.55; Pd 1.16 -1.47 -1.53; Pd -1.44 -1.30 -1.48; Pd 1.51 1.29 -1.44; Pd 0.02 -0.04 -3.64; Pd -0.29 -3.72 -1.04; Pd -3.54 1.14 -1.49; Pd 0.47 3.80 -1.33"}, "end of the exchange": {"energy_over_the_lowest_site_eV": -1.9, "nearest_neighbours_A": "1 Pd at 2.42, 1 Pd at 2.45, 1 Pd at 2.50, 1 Pd at 2.52, 1 Pd at 2.54, 1 Pd at 2.56, 1 Pd at 2.58, 1 Pd at 2.68, 1 Pd at 2.69, 1 Pd at 2.70", "height_over_the_clean_slab's_outermost_atom_A": -0.3, "most_displaced_atom_of_the_slab": "Pd, by 2.27 Å, with its neighbours 1 Mo at 2.42, 1 Pd at 2.62, 1 Pd at 2.70, 1 Pd at 2.71 Å", "adatom's_Bader_charge_e": 1.24, "adatom's_Hirshfeld_moment_muB": 0.0, "change_in_the_work_function_eV": -0.41, "atoms_around_the_adatom_A": "Mo 0.00 0.00 0.00; Pd -1.07 1.31 1.73; Pd 0.77 -0.78 2.19; Pd -1.36 1.24 -1.69; Pd 2.51 -0.03 0.28; Pd -0.13 -2.52 0.33; Pd 1.20 1.20 -1.91; Pd -2.36 -0.87 0.54; Pd -1.25 -1.43 -1.90; Pd 1.19 2.33 0.63; Pd 1.29 -1.46 -1.86; Pd 2.49 -2.71 0.35; Cu -0.01 -0.18 -3.78; Pd -3.32 1.84 0.50; Pd -0.05 3.59 -1.56; Pd -1.43 3.82 0.82"}, "other site 1": {"energy_over_the_lowest_site_eV": -0.001, "nearest_neighbours_A": "4 Pd at 2.45", "height_over_the_clean_slab's_outermost_atom_A": 1.57, "most_displaced_atom_of_the_slab": "Pd, by 1.30 Å, with its neighbours 1 Pd at 2.51, 1 Pd at 2.52, 2 Cu at 2.61, 2 Pd at 2.73, 2 Pd at 2.74, 2 Pd at 2.81, 2 Pd at 2.83 Å", "adatom's_Bader_charge_e": 0.87, "adatom's_Hirshfeld_moment_muB": 2.04, "cell's_moment_muB": 2.18, "change_in_the_work_function_eV": -0.68, "atoms_around_the_adatom_A": "Mo 0.00 0.00 0.00; Pd 1.29 -1.37 -1.56; Pd -1.30 1.37 -1.56; Pd -1.29 -1.36 -1.56; Pd 1.29 1.37 -1.56; Pd 0.00 0.00 -3.71; Pd 0.00 -3.73 -1.24; Pd 0.00 3.73 -1.24"}}, "clean_surface": {"work_function_eV": {"r²SCAN+rVV10": 5.31, "PBEsol": 5.36, "RPBE": 5.02}, "top_layer's_d_band_centre_from_the_Fermi_level_eV": {"r²SCAN+rVV10": {"Pd": -2.06}}}, "free_atom": {"moment_muB": {"r²SCAN+rVV10": 6.0, "PBEsol": 6.0, "RPBE": 6.0}}, "notes_on_the_results": {"doubts": ["The search in r²SCAN+rVV10 ended with a site or path that DFT hadn't converged and that might change a barrier.", "The search in r²SCAN+rVV10 stopped at its limit of paths or time, with rival routes untraced, so a barrier may be too high.", "r²SCAN+rVV10 converged on a lower minimum than the one given, which the search's last paths don't include, so it may have missed a lower site.", "In r²SCAN+rVV10 a path between sites that is lower than the hop leads down into a rearranged structure, on the corrected potential. It wasn't counted as a hop, so the atom may well sink or react before it hops, and no rates are given.", "At the lowest site an atom far from the adatom has moved by 1.3 Å, so its energy probably depends on the cell's size.", "At the saddle of the exchange an atom far from the adatom has moved by 1.3 Å, so its energy probably depends on the cell's size.", "At the end of the exchange an atom far from the adatom has moved by 1.2 Å, so its energy probably depends on the cell's size.", "At the other site 1 an atom far from the adatom has moved by 1.3 Å, so its energy probably depends on the cell's size.", "The methods give the adatom unlike spins at its lowest site, with 2.0 μB in r²SCAN+rVV10, 0.8 μB in PBEsol and 1.3 μB in RPBE."]}, "run_times": ["r²SCAN+rVV10 relaxation of a bulk metal in the DFT code (1 atoms): 8 s on 8 vCPUs (AMD EPYC).", "r²SCAN+rVV10 relaxation of a clean slab (96 atoms): 616 s on 16 vCPUs (AMD EPYC).", "search for sites and paths on the learned potential PET-MAD-S v1.6.0 (97 atoms): 1,491 s on 8 vCPUs (AMD EPYC).", "r²SCAN+rVV10 single points that steer the search in the DFT code, 57 runs (97 atoms): 152 to 1,051 s each on 16 vCPUs (AMD EPYC, AMD EPYC 9755, Intel Xeon, Intel Xeon 6975P-C).", "search for sites and paths on the learned potential PET-OMat-S v1.0.0, corrected to the DFT points so far, 2 runs (97 atoms): 1,661 to 1,897 s each on 8 vCPUs (AMD EPYC).", "r²SCAN+rVV10 points that settle a minimum, and its search for lower states, in the DFT code, 8 runs (97 atoms): 422 to 8,047 s each on 16 vCPUs (AMD EPYC, AMD EPYC 9R45, Intel Xeon).", "r²SCAN+rVV10 points that settle a saddle, and its search for lower states, in the DFT code, 18 runs (97 atoms): 603 to 2,251 s each on 16 vCPUs (AMD EPYC, Intel Xeon, Intel Xeon Platinum 8488C).", "search for sites and paths on the learned potential PET-OMat-S v1.0.0, corrected to the DFT points so far, 10 runs (97 atoms): 1,241 to 8,025 s each on 16 vCPUs (AMD EPYC, Intel Xeon).", "r²SCAN+rVV10 single point of a clean slab, with the search for lower states, in the DFT code (96 atoms): 891 s on 16 vCPUs (AMD EPYC).", "r²SCAN+rVV10 states of a free atom in the DFT code (1 atoms): 25 s on 8 vCPUs (AMD EPYC).", "PBEsol relaxation of a bulk metal in the DFT code (1 atoms): 7 s on 8 vCPUs (AMD EPYC).", "PBEsol relaxation of a clean slab, 2 runs (96 atoms): 24 to 337 s each on 16 vCPUs (AMD EPYC).", "PBEsol single point of a clean slab, with the search for lower states, in the DFT code (96 atoms): 397 s on 16 vCPUs (Intel Xeon).", "PBEsol states of a free atom in the DFT code (1 atoms): 10 s on 8 vCPUs (AMD EPYC).", "PBEsol points that settle a saddle, and its search for lower states, in the DFT code (97 atoms): 842 s on 16 vCPUs (Intel Xeon).", "PBEsol points that settle a minimum, and its search for lower states, in the DFT code (97 atoms): 590 s on 16 vCPUs (Intel Xeon).", "RPBE relaxation of a bulk metal in the DFT code (1 atoms): 6 s on 8 vCPUs (AMD EPYC).", "RPBE relaxation of a clean slab, 2 runs (96 atoms): 24 to 312 s each on 16 vCPUs (AMD EPYC).", "RPBE single point of a clean slab, with the search for lower states, in the DFT code (96 atoms): 495 s on 16 vCPUs (Intel Xeon).", "RPBE states of a free atom in the DFT code (1 atoms): 9 s on 8 vCPUs (AMD EPYC).", "RPBE points that settle a saddle, and its search for lower states, in the DFT code (97 atoms): 1,433 s on 16 vCPUs (Intel Xeon).", "RPBE points that settle a minimum, and its search for lower states, in the DFT code (97 atoms): 559 s on 16 vCPUs (Intel Xeon).", "r²SCAN+rVV10 relaxation of a clean slab (96 atoms): 12 s on one H100.", "r²SCAN+rVV10 single point of a clean slab, with the search for lower states, in the DFT code (96 atoms): 38 s on one H100.", "PBEsol relaxation of a clean slab (96 atoms): 14 s on one H100.", "PBEsol single point of a clean slab, with the search for lower states, in the DFT code (96 atoms): 32 s on one H100.", "RPBE relaxation of a clean slab (96 atoms): 13 s on one H100.", "RPBE single point of a clean slab, with the search for lower states, in the DFT code (96 atoms): 26 s on one H100."]}